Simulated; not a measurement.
{"formula": "Ca8Mn3N8", "space_group": "C2/m", "property": "relaxed structure and formation energy", "method": {"name": "r²SCAN", "program": "dft", "known_error": "On magnetic metals in our tests, it missed measured formation enthalpies by 0.08 eV per atom and volumes by 2% on average. Its competing phases and elements may have used any of our builds. Put on one zero, their energies agreed within 0.13 meV per atom in nine of ten, but about one magnetic run in fifty ended in another state."}, "notes": ["A learned potential took the relaxation's first steps, and DFT finished it. No distortion of lower symmetry was looked for, except any that an order of spins or orbitals brings, so the crystal may be unstable against one.", "The hull is built from a list of measured and predicted phases of these elements, in the same method. Most of those were relaxed by a learned potential and then loosely by DFT, which in a few left the potential's cell as it was.", "In our tests the cohesive energies of 22 transition metals missed by 0.4 eV per atom on average, and a compound carries its elements' errors in proportion.", "The states at the Fermi level are averaged over about 0.1 eV.", "A label such as Ca1 counts that element's sites, in the structure's order.", "The formation energy is relative to fcc Ca, antiferromagnetic δ-Mn (lower in r²SCAN than its usual form) and N₂ molecules.", "Our list of phases has no other structure of this formula, so none was compared.", "r²SCAN can give a metal moments that are too large, or that the real one lacks, and can choose the wrong order."], "caution": "Some of these results are doubtful; see the notes after them.", "values": {"formation_energy_eV_per_atom": -0.987, "energy_above_hull_meV_per_atom": 39, "cohesive_energy_eV_per_atom": 4.39, "band_gap_eV": 0.0, "states_at_fermi_level_per_eV_per_atom": 0.26, "unenhanced_sommerfeld_coefficient_mJ_per_K2_per_mol_of_atoms": 0.6, "density_g_per_cm3": 3.25, "volume_Å3_per_atom": 16.09, "magnetic_order": "ferrimagnetic", "kind_of_order_is_decided_in_this_method": true, "net_moment_μB_per_formula_unit": 1.0, "dimensions_of_bonding": 3, "is_polar": false, "nearest_neighbours_Å": {"Mn–N": 1.71, "Ca–N": 2.37}, "neighbours": {"Ca1 and Ca3": "5 N at 2.37 to 2.76 Å [distorted CaN₅ square pyramid]", "Ca2 and Ca4": "5 N at 2.45 to 2.64 Å [distorted CaN₅ square pyramid]", "Mn1": "2 N at 1.89 Å (180° apart)", "Mn2": "3 N (1 at 1.71, 1 at 1.73 and 1 at 1.77 Å) [MnN₃ trigonal plane]", "N1, N2, N3 and N4": "1 Mn at 1.71 to 1.89 Å and 5 Ca at 2.37 to 2.76 Å"}, "shortest_distances_of_other_pairs_Å": {"Ca–Mn": 2.93, "Ca–Ca": 3.38}, "lowest_mixture_of_other_formulas": [{"formula": "Ca3MnN3", "space_group": "Cmcm", "share_of_atoms": 0.983, "formation_energy_eV_per_atom": -1.044, "structure_is_from": "the Materials Project"}, {"formula": "Mn", "share_of_atoms": 0.018}], "energy_above_that_mixture_meV_per_atom": 39}, "structure": {"cell": {"a": 17.885, "b": 4.962, "c": 7.204, "beta": 107.05}, "sites": [["Ca", "4i", 0.0927, 0, 0.4728], ["Ca", "4i", 0.1682, 0, 0.9614], ["Ca", "4i", 0.3033, 0, 0.6938], ["Ca", "4i", 0.47, 0, 0.2535], ["Mn", "2a", 0, 0, 0], ["Mn", "4i", 0.3104, 0, 0.2922], ["N", "4i", 0.0302, 0, 0.7696], ["N", "4i", 0.2182, 0, 0.3225], ["N", "4i", 0.3226, 0, 0.0659], ["N", "4i", 0.3944, 0, 0.4973]], "relaxed_in": "r²SCAN", "before_relaxation": {"source": "a calculated one from the Materials Project", "space_group": "C2/m", "cell": {"a": 17.813, "b": 5.001, "c": 7.15, "beta": 105.97}, "sites": [["Ca", "4i", 0.0979, 0, 0.4576], ["Ca", "4i", 0.1672, 0, 0.9729], ["Ca", "4i", 0.3011, 0, 0.6952], ["Ca", "4i", 0.4721, 0, 0.24], ["Mn", "2a", 0, 0, 0], ["Mn", "4i", 0.3133, 0, 0.2946], ["N", "4i", 0.0264, 0, 0.7841], ["N", "4i", 0.2195, 0, 0.3289], ["N", "4i", 0.3238, 0, 0.0609], ["N", "4i", 0.3979, 0, 0.4972]]}}, "notes_on_the_results": {"notes": ["Through its 5 N, Ca1 shares edges with 7 Ca, and corners with 6 Ca (Ca–N–Ca 82 to 168°) and 5 Mn. Through their 5 N, Ca2 and Ca3 each share edges with 6 Ca and 1 Mn, and corners with 8 Ca (Ca–N–Ca 82 to 172°) and 3 Mn. Through its 5 N, Ca4 shares edges with 7 Ca and 1 Mn, and corners with 6 Ca (Ca–N–Ca 104 to 172°) and 3 Mn. Through its 2 N, Mn1 shares corners with 10 Ca. Through its 3 N, Mn2 shares edges with 3 Ca, and corners with 9 Ca.", "It has no gap, as the valence and conduction bands overlap, by at least 0.36 eV.", "Without a U, r²SCAN may turn an insulating nitride with moments into a metal: in our tests HSE06 opened a gap of over 0.3 eV in 12 of 40 such metals."]}, "run_times": {"relaxation_and_ground_state": ["The learned potential PET-OMat, first guess at the structure, which DFT may not use (19 atoms): 8 s on 4 vCPUs (AMD EPYC).", "r²SCAN single point (19 atoms, 36 k-points, spin-polarised): 29 s on 4 vCPUs (AMD EPYC).", "r²SCAN single point, 42 runs: from 6 s (19 atoms, 135 k-points, light settings) to 9.3 min (76 atoms, 96 k-points, spin-polarised) on 16 vCPUs, summing to 31 min.", "r²SCAN relaxation, 9 runs (spin-polarised): from 29 s (19 atoms, 144 k-points, 4 steps) to 2.7 min (76 atoms, 40 k-points, 8 steps) on 16 vCPUs (AMD EPYC), summing to 10 min.", "r²SCAN single point with band energies, 4 runs (19 atoms, 336 k-points, spin-polarised): from 28 s (bands at 11 k-points) to 52 s (bands at 233 k-points) on 16 vCPUs (AMD EPYC), summing to 2.7 min.", "Together these used 12 vCPU-hours."]}}